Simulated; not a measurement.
{"formula": "Cu2ZrSe2S", "space_group": "C2/m", "property": "spin–orbit splittings at the band edges", "method": {"name": "r²SCAN with spin–orbit coupling", "program": "dft", "known_error": "In our tests on 11 semiconductors with no atom heavier than tellurium, r²SCAN's split-off energies were typically 5% under the measured ones (in Carrier and Wei, arXiv:cond-mat/0403409), while its gaps are usually too narrow, and its spin splittings have had only one test against measurement (Sakano et al., arXiv:1205.3005)."}, "notes": ["The bands, and so the gap, were made self-consistent with spin–orbit coupling, with no atom moved.", "The crystal has an inversion, which with time reversal keeps every level twofold, so no band's spins are split.", "Coordinates of k are in the reciprocal axes of the conventional cell.", "The remaining notes are on the crystal's structure and ground state.", "r²SCAN puts Cu's and Ag's filled d levels too high, so such a compound's gap is typically 0.6 to 1.1 eV too narrow, and can close."], "values": {"r²SCAN_gap_without_the_coupling_eV": 0.65, "r²SCAN_gap_with_the_coupling_eV": 0.62, "valence_top_at": "Γ", "conduction_bottom_at": "zone-boundary point k = (0, 0, 0.5)", "valence_spin_splitting_meV": 0, "valence_spin_splitting_coefficient_α_eV_Å": 0, "conduction_spin_splitting_meV": 0, "conduction_spin_splitting_coefficient_α_eV_Å": 0}, "structure": {"cell": {"a": 18.924, "b": 3.849, "c": 6.81, "beta": 96.5}, "sites": [["Cu", "4i", 0.0419, 0, 0.1677], ["Cu", "4i", 0.2906, 0, 0.5628], ["Zr", "4i", 0.3558, 0, 0.9564], ["Se", "4i", 0.2459, 0, 0.2183], ["Se", "4i", 0.4182, 0, 0.6383], ["S", "4i", 0.083, 0, 0.8566]], "relaxed_in": "r²SCAN", "starting_structure": "a calculated one from the Open Quantum Materials Database"}, "ground_state": {"method": "r²SCAN", "program": "dft", "energy_above_hull_meV_per_atom": 0, "magnetic_order": "none"}, "notes_on_the_results": {"notes": ["Without the coupling, neither edge is a threefold level that lies clear of the other bands, so no split-off energy is given."]}, "run_times": {"this_property": ["r²SCAN+SOC single point with band energies (12 atoms, 60 k-points, with a search for the band edges over many further k-points): 19 s on 16 vCPUs (AMD EPYC)."]}}